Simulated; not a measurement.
{"formula": "ZnSnSbAs", "space_group": "Cc", "property": "point defect", "of": {"defect": "As vacancy"}, "method": {"name": "HSE06 supercell at one k-point, with the atoms held where r²SCAN+rVV10 left them after a search in PBEsol, and corrected for its size", "program": "VASP 6.6.1, with our DFT code for the band gap and the permittivities, our DFT code for the step to the valence-band top, and pydefect 0.10.1 for the correction", "known_error": "Seven anion vacancies' levels were 0.5 eV from measured ones on average. Any check of this hybrid's levels against measurement, here or in the notes, used r²SCAN's step from the supercell's highest filled level to the valence-band top. None was repeated with the hybrid's own step, which is used here. That step is calculated in our DFT code, and is taken to be the same in VASP."}, "notes": ["Charges from +3 to −1 were calculated, in a supercell of 48 atoms whose images lie 11.3 Å apart. There, at one mean-value k-point, away from Γ, VASP relaxed twelve defect structures with PBEsol, and then, with r²SCAN+rVV10, the best at each charge that the defect held. A relaxation stops, often at its first step in the second functional, once it is predicted to gain under 4 meV more in the first or 8 meV in the second, and that gain is counted. One that runs out of steps may have up to 50 meV left. The size correction (after Kumagai and Oba) uses a static permittivity of 14.4 to 17.0 by axis, from our DFT code's perturbation theory with r²SCAN. That functional gives this crystal a direct gap of only 0.19 eV, so the permittivity is a rough one, from a coarse k-mesh that avoids the points of high symmetry.", "The remaining notes are on the crystal's structure and ground state.", "The ground state's two gaps alone don't show whether spin–orbit coupling has inverted the bands.", "With spin–orbit coupling a gap in r²SCAN+rVV10 is usually too narrow, unless the bands are inverted, so it needn't be nearer the real one than the gap without."], "caution": "Some of these results are doubtful; see the notes after them.", "values": {"host_band_gap_eV": 0.51, "stable_charges": [0, -1], "transition_levels": [{"charges": "0/-1", "above_valence_band_eV": null, "below_conduction_band_eV": null}]}, "structure": {"cell": {"a": 8.575, "b": 8.574, "c": 7.418, "beta": 125.18}, "sites": [["Zn", "4a", 0, 0.1393, 0], ["Sn", "4a", 0.025, 0.3851, 0.5], ["Sb", "4a", 0.1249, 0.1114, 0.7507], ["As", "4a", 0.1498, 0.3632, 0.2494]], "relaxed_in": "r²SCAN+rVV10", "starting_structure": "a calculated one from the Open Quantum Materials Database"}, "ground_state": {"method": "r²SCAN+rVV10", "program": "our DFT code", "energy_above_hull_meV_per_atom": 12, "magnetic_order": "none"}, "notes_on_the_results": {"notes": ["VASP then ran HSE06 on three of the defect's structures and on the perfect cell, with the atoms held. Those are the states that were stable in r²SCAN or might become so, and the hybrid hasn't tested any other charge. The valence-band top is the perfect cell's highest level, moved by HSE06's own step from its k-point to the true top, and the gap of 0.5 eV is HSE06's by our DFT code. These values leave out spin–orbit coupling, which narrows the ground state's gap by 0.11 eV. The step from the perfect cell's highest filled level to the valence-band top is 0.65 eV, by two HSE06 runs in our DFT code on r²SCAN+rVV10's structures: the perfect supercell at its one k-point, and the crystal's own cell on a k-mesh. Having only one k-point shifts that level, usually downwards through the exact exchange, and counting the step from it cancels that error.", "A carrier that is widely spread in r²SCAN isn't shown to be localised in the hybrid. In so small a cell its exchange with itself and the size correction then make its level too deep, so that isn't settled. In our tests such acceptors came out 0.15 to 0.35 eV deeper than measured.", "As the Fermi level rises through the gap, the defect's charge goes from 0 to −1. (0/−1) isn't settled, and came out 0.08 eV above the valence-band top and 0.43 eV below the conduction-band bottom. No positive state was found to be stable in the gap (though the crossing (+1/0) lies only 0.15 eV inside the valence band).", "Counting from the valence-band top, the study from r²SCAN+rVV10's energies, in the same gap, has (0/−1) shallow, about 0.015 eV from the valence-band top by a hydrogen-like model.", "At a charge of 0, with one unpaired electron and 60% of the atoms' spin on two Sn, one Sb and one As, its 2 nearest Zn (at first 2.46 Å away) move about 0.45 Å outwards, and its 2 nearest Sn (at first 2.63 Å away) move about 0.45 Å inwards. At a charge of −1, its 2 nearest Zn (at first 2.46 Å away) move by 0.3 to 0.5 Å outwards, and its 2 nearest Sn (at first 2.63 Å away) move about 0.55 Å inwards.", "The remaining notes are on the crystal's structure and ground state.", "In r²SCAN+rVV10, a gap as narrow as this crystal's is often half the real one, or less."]}, "run_times": {"this_property": ["Our DFT code, r²SCAN single point, 2 runs (8 atoms): 11 s (45 k-points) and 29 s (180 k-points) on 4 vCPUs (AMD EPYC).", "Our DFT code, r²SCAN single point with band energies (8 atoms, 5×5×5 k-mesh, bands at 194 k-points): 17 s on 16 vCPUs (AMD EPYC).", "Our DFT code, r²SCAN single point with band energies, 2 runs (8 atoms, 5×5×5 k-mesh): 19 s (bands at 5 k-points) and 26 s (bands at 20 k-points) on 4 vCPUs (AMD EPYC).", "Our DFT code, HSE06 single point with band energies, 2 runs (8 atoms, 75 k-points): 2.2 min (bands at 3 k-points) and 3.0 min (bands at 5 k-points) on 16 vCPUs (AMD EPYC).", "Our DFT code, r²SCAN single point with band energies (8 atoms, 75 k-points, bands at 4 k-points): 13 s on 4 vCPUs (AMD EPYC).", "Our DFT code, r²SCAN DFPT permittivity and Born charges with their ground state (8 atoms, 36 k-points): 1.9 min on 16 vCPUs (AMD EPYC).", "Our DFT code, r²SCAN DFPT Γ-point phonons with their ground state (8 atoms, 36 k-points): 28 s on 16 vCPUs (AMD EPYC).", "pydefect, finite-size charge corrections, 13 runs: 2 s each on 4 vCPUs, summing to 26 s.", "Our DFT code, HSE06 single point of the perfect supercell for the step to the valence-band top (48 atoms, 1 k-point): 22 s on 16 vCPUs (Intel Xeon).", "Our DFT code, HSE06 single point with band edges for the step to the valence-band top (8 atoms, 100 k-points): 20 s on 16 vCPUs (Intel Xeon).", "Its runs, timed or not, include those on the perfect crystal, and the semilocal search for the defect's structures."]}}